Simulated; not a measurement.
{"material": "amorphous SiO₂/largely crystalline HfO₂ with an oxide layer of B, at 10.9×10¹⁴ cations/cm²", "family": "thinner and thicker dipole layers between amorphous silica and largely crystalline hafnia", "design": {"dopant": "B", "codopant": null, "share": 50, "cations": 12}, "added_cations_1e14_per_cm2": {"B": 10.88}, "method": "Learned potentials made this structure. NEP89 quenched the two films, and PET-MAD relaxed them, and then, with every mass set to 25 u, melted the middle of the stack at 5000 K, held it at 3200 K for 4.5 ps, cooled it to 1400 K in 9 ps and then to 100 K, and relaxed it. r²SCAN at 500 eV (PAW, Γ point, dipole correction) then relaxed it for up to 12 steps, towards 0.12 eV/Å. Atoms tagged 0 stayed where the potentials put them, and those tagged 2 moved as one body. The undoped stacks' and crystalline oxides' values were calculated beforehand in the DFT code, with the same PAW files. A threshold shift is the vacuum step of a blank, which is the same stack with a layer of HfO₂, less this stack's. The blank's layer has as many cations as this one. What HSE06 adds to the blank is taken from a blank with eight. No cell was tested for whether bonds still join the silica to the hafnia.", "check_against_measurements": "At this dose the method failed its check. With La, Al and Y, mean shifts from the blank were 0.37 V off, where predicting no shift gives 0.29, though the three came out in the measured order. From the stack with no layer, which wasn't the check's zero, they were 0.20 V off. The measured values were interpolated or scaled from other doses, and the other elements and quantities are unchecked at this one. No measured shift was compared for B.", "limits": "There is no silicon channel, gate metal or fixed charge, and the layer was put at the interface by hand. The potentials have no explicit long-range electrostatics. PET-MAD's energies favour large dipoles more than r²SCAN's do, so it probably exaggerates differences between layers. The slab's free faces can set its gap. The melt's height is fixed by an assumed volume for each oxide, which the added thickness mostly repeats.", "note": "This is one small glass. Its step scatters from glass to glass by 0.6 to 1.2 V, depending on the layer, so only the mean of many is a prediction. A state's shares are as the DFT code divides it among the atoms, and another division would give other shares.", "zero_of_the_shifts": "The blank only adds HfO₂ to HfO₂, which should shift nothing, yet its vacuum step lies 0.41 ± 0.05 V from that of the stack with no layer, for an unknown cause. So the zero of these shifts is unsure by about that much, and those from the blank were mostly more negative than the measured ones. This layer's mean shift is negative from the blank and positive from the stack with no layer, so the calculation doesn't show which way it moves a threshold.", "threshold_shift_of_all_cells_V": {"mean": -0.184, "standard_error": 0.105, "cells": 127, "mean_from_the_stack_with_no_layer": 0.22}, "r2SCAN": {"vacuum_step_hafnia_less_silica_eV": -2.867, "slab_gap_eV": 3.579, "highest_filled_state_shares": {"Si": 0.03, "O": 0.94, "Hf": 0.0, "B": 0.03}, "lowest_empty_state_shares": {"Si": 0.0, "O": 0.39, "Hf": 0.61, "B": 0.0}, "threshold_shift_V": 0.752, "largest_force_left_eV_per_angstrom": 0.103, "dopants": {"B": {"effective_coordination_number": 2.98, "oxygen_bond_angstrom": 1.368, "share_of_its_oxygens_on_Si": 0.34, "share_of_its_oxygens_on_Hf": 0.45}}, "Si_O_Si_bridges": 40, "oxygens_on_one_Si": 16, "O_O_bonds": 0}, "structure_from_the_learned_potentials": {"cell_angstrom": [10.5, 10.5, 30.0], "elements": "Si O Si O Si O Si Si O O O Si O Si O O O Si O O O O Si O Si O O O O Si O O O O O O Si Si Si Si Si O O O O O Si O O O O O O O O O Si O O O Si Si O O O Si O Si O O Si Si O O Hf Hf O O Hf O Hf O O O O Hf Hf O Hf O Hf O O Hf O O O O O Hf O Hf O O O O Hf O O O O Hf O O Hf O O Hf Hf O O Hf O Hf Hf O Hf O O O Hf O O O Hf O O O O O O Hf Hf O O O B O O O O B B O B O O O O B O B O B B O O B B O O B B O", "tags": "010100001111110111111101100110010010111010000111100000100001010011010010121221122121122112221112211121211111221211112211122212121221221222121222111111111111111111111111111111", "positions_angstrom": [[3.743, 9.258, 7.422], [7.967, 3.373, 12.269], [0.996, 9.025, 6.58], [2.175, 0.958, 12.594], [5.669, 6.847, 7.588], [3.729, 0.395, 7.636], [1.188, 6.043, 6.261], [9.689, 3.949, 6.03], [8.25, 9.655, 12.544], [1.769, 7.956, 13.064], [6.273, 5.268, 12.87], [8.703, 0.862, 9.43], [1.365, 7.499, 10.358], [1.331, 4.051, 11.145], [6.398, 7.084, 9.013], [5.788, 4.961, 17.066], [4.001, 1.146, 10.715], [5.991, 6.614, 13.719], [0.328, 4.509, 9.965], [8.449, 9.825, 9.917], [5.159, 6.134, 15.026], [0.304, 3.198, 12.076], [3.985, 4.706, 6.382], [7.177, 5.008, 10.409], [2.983, 0.134, 11.446], [5.349, 4.508, 5.457], [6.988, 3.467, 7.29], [9.121, 1.692, 10.734], [2.332, 9.944, 15.852], [10.188, 5.199, 8.695], [9.614, 4.097, 7.657], [1.814, 10.094, 10.442], [8.946, 6.193, 8.98], [3.477, 3.138, 6.621], [1.79, 5.41, 11.923], [4.702, 2.614, 8.703], [6.002, 10.196, 16.313], [8.001, 8.384, 17.67], [4.208, 2.686, 10.289], [4.295, 1.884, 7.318], [6.689, 4.21, 11.719], [2.595, 9.152, 6.273], [4.532, 5.652, 7.633], [8.241, 4.316, 5.324], [0.747, 9.041, 8.191], [2.724, 3.394, 10.566], [1.243, 6.924, 11.875], [7.933, 7.496, 11.027], [10.243, 7.162, 12.541], [8.18, 1.117, 6.286], [0.695, 7.567, 5.914], [9.844, 1.242, 8.296], [0.072, 10.287, 6.092], [0.232, 5.026, 5.444], [5.376, 3.356, 11.216], [2.716, 5.594, 5.857], [6.854, 4.629, 6.139], [5.634, 1.477, 6.506], [7.288, 1.22, 8.697], [1.714, 2.118, 14.622], [9.772, 1.103, 6.644], [7.69, 9.088, 11.17], [5.046, 8.304, 7.085], [3.22, 8.6, 8.815], [5.221, 7.675, 12.778], [7.622, 6.444, 9.861], [6.85, 6.189, 6.649], [1.741, 8.8, 9.469], [0.929, 5.877, 7.872], [10.278, 2.436, 5.846], [9.329, 2.464, 12.148], [7.044, 1.832, 7.201], [4.072, 3.075, 18.943], [3.048, 3.045, 22.663], [5.191, 1.283, 19.054], [1.799, 6.537, 24.249], [5.902, 4.792, 24.673], [3.593, 5.646, 16.724], [2.872, 9.857, 20.58], [0.652, 4.788, 24.676], [1.799, 3.039, 24.249], [3.878, 1.235, 20.892], [8.297, 3.039, 22.664], [9.406, 3.488, 18.841], [7.069, 5.029, 20.207], [9.711, 8.287, 23.145], [7.049, 3.04, 24.25], [1.256, 2.4, 19.74], [2.88, 3.186, 20.584], [0.655, 8.288, 24.67], [4.461, 8.291, 23.145], [5.576, 10.041, 22.86], [5.594, 1.002, 17.169], [0.469, 2.46, 16.08], [4.673, 9.53, 15.678], [0.654, 1.29, 24.672], [8.296, 6.542, 22.663], [9.089, 1.309, 20.904], [1.606, 8.022, 20.522], [3.052, 6.423, 20.374], [3.095, 4.793, 24.621], [8.336, 6.531, 20.491], [0.325, 6.536, 22.86], [6.489, 10.471, 19.912], [4.182, 8.25, 21.011], [1.39, 3.638, 17.314], [8.326, 10.003, 20.486], [9.744, 8.411, 21.0], [0.327, 3.04, 22.859], [3.046, 10.039, 22.662], [6.442, 9.019, 17.462], [9.712, 4.788, 23.146], [9.425, 4.825, 21.106], [8.796, 9.481, 18.559], [8.902, 10.285, 14.26], [7.26, 7.458, 14.328], [8.346, 1.293, 24.621], [1.798, 10.038, 24.246], [5.662, 8.404, 19.457], [7.511, 7.169, 18.63], [4.115, 9.851, 19.011], [9.712, 1.29, 23.146], [5.904, 1.29, 24.675], [7.048, 6.54, 24.248], [8.336, 3.217, 20.403], [3.096, 8.29, 24.62], [0.467, 4.728, 18.654], [3.096, 1.291, 24.614], [7.101, 8.212, 20.858], [8.343, 4.791, 24.618], [4.461, 4.791, 23.146], [1.741, 4.851, 20.464], [8.347, 8.29, 24.621], [8.296, 10.041, 22.664], [5.514, 4.59, 18.992], [5.575, 3.04, 22.861], [3.046, 6.54, 22.663], [5.904, 8.292, 24.672], [6.559, 2.73, 19.459], [0.323, 10.039, 22.86], [4.275, 4.768, 20.946], [4.464, 1.29, 23.144], [7.05, 10.04, 24.25], [5.575, 6.542, 22.858], [2.411, 7.685, 16.536], [1.166, 0.06, 19.924], [9.421, 5.071, 16.072], [2.183, 6.276, 18.466], [9.393, 1.52, 13.459], [4.769, 6.589, 19.178], [9.979, 5.629, 17.164], [8.152, 7.057, 15.276], [2.471, 1.291, 13.88], [0.681, 9.214, 17.288], [2.715, 6.547, 17.228], [7.219, 10.418, 15.33], [6.065, 9.305, 11.19], [8.568, 5.786, 15.256], [8.569, 8.0, 16.227], [5.078, 8.793, 11.986], [10.001, 0.482, 16.034], [1.809, 8.895, 16.562], [3.633, 0.727, 14.412], [0.153, 10.467, 17.103], [4.885, 5.587, 16.237], [10.364, 8.909, 14.267], [3.848, 9.382, 11.981], [0.399, 8.074, 13.389], [0.964, 1.193, 19.223], [10.254, 6.721, 19.574], [9.639, 3.785, 15.656], [0.278, 7.736, 20.292], [3.557, 10.207, 15.293], [0.513, 1.081, 17.913]]}, "structure_after_r2SCAN": {"cell_angstrom": [10.5, 10.5, 30.0], "elements": "Si O Si O Si O Si Si O O O Si O Si O O O Si O O O O Si O Si O O O O Si O O O O O O Si Si Si Si Si O O O O O Si O O O O O O O O O Si O O O Si Si O O O Si O Si O O Si Si O O Hf Hf O O Hf O Hf O O O O Hf Hf O Hf O Hf O O Hf O O O O O Hf O Hf O O O O Hf O O O O Hf O O Hf O O Hf Hf O O Hf O Hf Hf O Hf O O O Hf O O O Hf O O O O O O Hf Hf O O O B O O O O B B O B O O O O B O B O B B O O B B O O B B O", "tags": "010100001111110111111101100110010010111010000111100000100001010011010010121221122121122112221112211121211111221211112211122212121221221222121222111111111111111111111111111111", "positions_angstrom": [[3.743, 9.258, 7.422], [8.011, 3.348, 12.224], [0.996, 9.025, 6.58], [2.218, 0.907, 12.587], [5.669, 6.847, 7.588], [3.729, 0.395, 7.636], [1.188, 6.043, 6.261], [9.689, 3.949, 6.03], [8.282, 9.634, 12.492], [1.815, 7.867, 13.035], [6.292, 5.202, 12.835], [8.702, 0.831, 9.41], [1.372, 7.475, 10.336], [1.364, 4.014, 11.103], [6.398, 7.084, 9.013], [5.865, 4.909, 16.944], [4.02, 1.099, 10.691], [5.984, 6.556, 13.64], [0.338, 4.497, 9.956], [8.446, 9.782, 9.864], [5.12, 6.084, 14.934], [0.346, 3.157, 12.033], [3.985, 4.706, 6.382], [7.168, 4.978, 10.372], [2.999, 0.09, 11.411], [5.349, 4.508, 5.457], [6.988, 3.467, 7.29], [9.133, 1.625, 10.732], [2.477, 9.869, 15.628], [10.188, 5.199, 8.695], [9.614, 4.097, 7.657], [1.8, 10.072, 10.441], [8.946, 6.193, 8.98], [3.477, 3.138, 6.621], [1.845, 5.362, 11.883], [4.702, 2.614, 8.703], [6.09, 10.124, 16.194], [8.044, 8.301, 17.546], [4.229, 2.642, 10.278], [4.295, 1.884, 7.318], [6.714, 4.157, 11.677], [2.595, 9.152, 6.273], [4.532, 5.652, 7.633], [8.241, 4.316, 5.324], [0.747, 9.041, 8.191], [2.745, 3.341, 10.537], [1.281, 6.865, 11.832], [7.924, 7.462, 11.032], [10.282, 7.081, 12.503], [8.18, 1.117, 6.286], [0.695, 7.567, 5.914], [9.844, 1.242, 8.296], [0.072, 10.287, 6.092], [0.232, 5.026, 5.444], [5.404, 3.285, 11.213], [2.716, 5.594, 5.857], [6.854, 4.629, 6.139], [5.634, 1.477, 6.506], [7.288, 1.22, 8.697], [1.94, 2.165, 14.585], [9.772, 1.103, 6.644], [7.697, 9.06, 11.127], [5.046, 8.304, 7.085], [3.22, 8.6, 8.815], [5.23, 7.606, 12.686], [7.615, 6.423, 9.849], [6.85, 6.189, 6.649], [1.74, 8.785, 9.457], [0.929, 5.877, 7.872], [10.278, 2.436, 5.846], [9.37, 2.44, 12.109], [7.044, 1.832, 7.201], [4.112, 3.002, 18.814], [3.042, 2.975, 22.529], [5.223, 1.213, 18.925], [1.793, 6.467, 24.116], [5.897, 4.722, 24.54], [3.653, 5.541, 16.7], [2.89, 9.786, 20.442], [0.647, 4.718, 24.542], [1.794, 2.969, 24.116], [3.897, 1.162, 20.764], [8.292, 2.969, 22.53], [9.43, 3.469, 18.665], [7.103, 4.951, 20.077], [9.705, 8.217, 23.012], [7.044, 2.97, 24.116], [1.26, 2.296, 19.706], [2.91, 3.113, 20.438], [0.649, 8.218, 24.536], [4.456, 8.221, 23.011], [5.571, 9.971, 22.726], [5.606, 0.902, 17.053], [0.593, 2.425, 15.947], [4.822, 9.445, 15.461], [0.649, 1.22, 24.539], [8.291, 6.472, 22.529], [9.112, 1.246, 20.765], [1.622, 7.951, 20.425], [3.078, 6.364, 20.228], [3.09, 4.723, 24.488], [8.36, 6.459, 20.356], [0.319, 6.466, 22.726], [6.517, 10.4, 19.792], [4.204, 8.192, 20.887], [1.472, 3.566, 17.254], [8.352, 9.94, 20.344], [9.762, 8.34, 20.878], [0.322, 2.97, 22.725], [3.04, 9.969, 22.528], [6.487, 8.94, 17.346], [9.706, 4.718, 23.013], [9.452, 4.757, 20.972], [8.839, 9.396, 18.437], [8.997, 10.259, 14.166], [7.236, 7.396, 14.283], [8.341, 1.223, 24.487], [1.792, 9.968, 24.113], [5.693, 8.339, 19.335], [7.55, 7.091, 18.511], [4.139, 9.781, 18.883], [9.706, 1.22, 23.012], [5.898, 1.22, 24.541], [7.042, 6.47, 24.115], [8.381, 3.152, 20.229], [3.091, 8.22, 24.486], [0.499, 4.71, 18.485], [3.09, 1.221, 24.481], [7.129, 8.145, 20.733], [8.338, 4.721, 24.484], [4.456, 4.721, 23.012], [1.79, 4.784, 20.279], [8.341, 8.22, 24.488], [8.29, 9.971, 22.53], [5.548, 4.518, 18.856], [5.57, 2.97, 22.727], [3.041, 6.47, 22.529], [5.899, 8.222, 24.538], [6.607, 2.651, 19.299], [0.317, 9.969, 22.726], [4.297, 4.696, 20.824], [4.458, 1.22, 23.01], [7.044, 9.97, 24.117], [5.57, 6.472, 22.724], [2.557, 7.625, 16.353], [1.152, -0.043, 19.831], [9.581, 5.059, 15.842], [2.211, 6.319, 18.337], [9.47, 1.512, 13.432], [4.81, 6.52, 19.071], [10.128, 5.62, 16.946], [8.201, 6.989, 15.148], [2.63, 1.296, 13.82], [0.859, 9.18, 17.13], [2.787, 6.509, 17.101], [7.37, 10.394, 15.311], [6.079, 9.299, 11.175], [8.692, 5.745, 15.045], [8.626, 7.902, 16.124], [5.084, 8.749, 11.931], [10.163, 0.447, 15.901], [1.958, 8.839, 16.366], [3.816, 0.732, 14.296], [0.314, 10.424, 16.963], [4.922, 5.515, 16.139], [10.41, 8.844, 14.21], [3.848, 9.325, 11.937], [0.445, 7.991, 13.348], [0.987, 1.107, 19.141], [10.279, 6.669, 19.439], [9.85, 3.784, 15.423], [0.3, 7.676, 20.17], [3.714, 10.153, 15.103], [0.619, 1.025, 17.806]]}, "run_times": ["melt and quench of 2 cells with the learned potential PET-MAD, 64 runs (174 atoms): 2,327 to 4,877 s each on 4 vCPUs (AMD EPYC, Intel Xeon).", "r²SCAN relaxation, 128 runs (174 atoms): 106 to 581 s each on 16 vCPUs (AMD EPYC, Intel Xeon).", "HSE06 single point, 4 runs (174 atoms): 406 to 969 s each on 16 vCPUs (AMD EPYC, Intel Xeon)."]}